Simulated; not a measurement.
{"formula": "C24H28N4O14", "space_group": "P1", "property": "band gap", "method": {"name": "HSE06, without phonons or spin–orbit coupling, but for the values that name the coupling", "program": "dft", "known_error": ""}, "notes": ["Coordinates of k are in the reciprocal axes of the conventional cell."], "structure": {"cell": {"a": 5.042, "b": 7.052, "c": 17.073, "alpha": 94.23, "beta": 94.13, "gamma": 96.7}, "sites": [["C", "1a", 0, 0, 0], ["C", "1a", 0.0061, 0.5248, 0.9023], ["C", "1a", 0.0138, 0.9219, 0.1298], ["C", "1a", 0.0489, 0.5236, 0.9833], ["C", "1a", 0.1478, 0.0363, 0.0701], ["C", "1a", 0.1808, 0.4296, 0.3499], ["C", "1a", 0.1953, 0.2346, 0.4689], ["C", "1a", 0.2698, 0.777, 0.5582], ["C", "1a", 0.3129, 0.7876, 0.6396], ["C", "1a", 0.332, 0.3011, 0.5398], ["C", "1a", 0.3447, 0.506, 0.2853], ["C", "1a", 0.3477, 0.3214, 0.4052], ["C", "1a", 0.4629, 0.8669, 0.5156], ["C", "1a", 0.5487, 0.8867, 0.6769], ["C", "1a", 0.5666, 0.4217, 0.5261], ["C", "1a", 0.5815, 0.3387, 0.9097], ["C", "1a", 0.6135, 0.9004, 0.7636], ["C", "1a", 0.7008, 0.4269, 0.7782], ["C", "1a", 0.734, 0.9752, 0.6311], ["C", "1a", 0.7583, 0.8803, 0.0121], ["C", "1a", 0.7672, 0.4317, 0.8645], ["C", "1a", 0.7753, 0.905, 0.2529], ["C", "1a", 0.8529, 0.4273, 0.0235], ["C", "1a", 0.9517, 0.0355, 0.2046], ["H", "1a", 0.0175, 0.3229, 0.3228], ["H", "1a", 0.0941, 0.4321, 0.7529], ["H", "1a", 0.0541, 0.4395, 0.2041], ["H", "1a", 0.1446, 0.0848, 0.2381], ["H", "1a", 0.1286, 0.8064, 0.147], ["H", "1a", 0.1565, 0.5992, 0.8695], ["H", "1a", 0.0915, 0.6963, 0.5283], ["H", "1a", 0.1636, 0.7161, 0.6736], ["H", "1a", 0.2309, 0.5973, 0.0143], ["H", "1a", 0.2189, 0.8912, 0.7877], ["H", "1a", 0.3712, 0.3269, 0.6553], ["H", "1a", 0.4513, 0.2213, 0.0413], ["H", "1a", 0.4323, 0.2099, 0.3701], ["H", "1a", 0.3943, 0.2629, 0.8828], ["H", "1a", 0.4764, 0.4005, 0.2663], ["H", "1a", 0.4441, 0.863, 0.4518], ["H", "1a", 0.4553, 0.8886, 0.8687], ["H", "1a", 0.4702, 0.6372, 0.309], ["H", "1a", 0.5987, 0.8406, 0.2151], ["H", "1a", 0.6563, 0.166, 0.1612], ["H", "1a", 0.8209, 0.0358, 0.361], ["H", "1a", 0.8571, 0.4416, 0.6725], ["H", "1a", 0.8881, 0.7893, 0.2708], ["H", "1a", 0.8782, 0.4211, 0.0867], ["H", "1a", 0.9201, 0.0577, 0.6551], ["H", "1a", 0.8308, 0.0356, 0.5164], ["H", "1a", 0.9047, 0.5328, 0.4089], ["H", "1a", 0.9446, 0.0013, 0.886], ["O", "1a", 0.0574, 0.071, 0.9314], ["O", "1a", 0.0725, 0.5832, 0.3893], ["O", "1a", 0.1803, 0.5532, 0.2202], ["O", "1a", 0.2648, 0.2476, 0.6112], ["O", "1a", 0.372, 0.151, 0.0892], ["O", "1a", 0.4616, 0.4119, 0.7509], ["O", "1a", 0.5651, 0.8226, 0.9654], ["O", "1a", 0.5715, 0.4454, 0.4469], ["O", "1a", 0.6793, 1.0041, 0.318], ["O", "1a", 0.7501, 0.5018, 0.5728], ["O", "1a", 0.765, 0.8326, 0.0879], ["O", "1a", 0.8352, 0.2028, 0.1875], ["O", "1a", 0.853, 0.9216, 0.7907], ["O", "1a", 0.9826, 0.1161, 0.4532], ["N", "1a", 0.4117, 0.8897, 0.8092], ["N", "1a", 0.6244, 0.3354, 0.9874], ["N", "1a", 0.6866, 0.9636, 0.5529], ["N", "1a", 0.9018, 0.4377, 0.7319]], "relaxed_in": "r²SCAN+rVV10", "starting_structure": "a measured one from the Crystallography Open Database"}, "values": {"band_gap_eV": 2.62, "gap_type": "indirect", "valence_top_at": "zone-boundary point k = (0.5, 0, −0.5)", "conduction_bottom_at": "zone-boundary point k = (0, 0, 0.5)", "least_direct_gap_eV": 2.73, "least_direct_gap_at": "Γ", "band_gap_with_spin_orbit_eV": 2.62}, "ground_state": {"method": "r²SCAN+rVV10", "program": "dft", "energy_above_hull_meV_per_atom": 219, "band_gap_eV": 1.73, "magnetic_order": "none"}, "notes_on_the_results": {"notes": ["Spin–orbit coupling doesn't change the gap in r²SCAN on this structure, and so is taken not to change HSE06's."]}, "run_times": {"this_property": ["HSE06 single point with band energies (70 atoms, 18 k-points, bands at 6 k-points): 44 s on 32 vCPUs (AMD EPYC).", "r²SCAN single point, 2 runs (70 atoms): 14 s (18 k-points) and 51 s (80 k-points) on 16 vCPUs (AMD EPYC).", "r²SCAN single point with band energies, 2 runs (70 atoms, 18 k-points): 24 s (bands at 22 k-points) and 50 s (bands at 70 k-points) on 16 vCPUs.", "r²SCAN+SOC single point with band energies (70 atoms, 18 k-points, with a search for the band edges over many further k-points): 2.5 min on 16 vCPUs (AMD EPYC).", "Together these used 1.7 vCPU-hours.", "Of these, the runs added for a study of the band edges with spin–orbit coupling (methods run: r²SCAN, r²SCAN+SOC) used 78 vCPU-minutes.", "A calculation may also rest on runs that weren't added for it."]}}